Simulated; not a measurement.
{"formula": "Li2In2SiSe6", "space_group": "Cc", "property": "point defect", "of": {"defect": "In on Si's site"}, "method": {"name": "HSE06 supercell at one k-point, with the atoms held where r²SCAN+rVV10 left them after a search in PBEsol, and corrected for its size", "program": "VASP 6.6.1, with our DFT code for the band gap and the permittivities, and pydefect 0.10.1 for the correction", "known_error": "This sort of defect wasn't checked systematically, but donors' levels deeper than 0.1 eV were 0.3 eV from measured ones on average, and anion vacancies' 0.5 eV; it binds localised holes less deeply than our study in r²SCAN, by up to 2 eV in the widest gaps."}, "notes": ["Charges from +1 to −1 were calculated, in a supercell of 66 atoms whose images lie 12.6 Å apart. There, at one mean-value k-point, away from Γ, VASP relaxed ten defect structures with PBEsol, and then, with r²SCAN+rVV10, the best at each charge that the defect held. A relaxation stops, often at its first step in the second functional, once it is predicted to gain under 4 meV more in the first or 8 meV in the second, and that gain is counted. One that runs out of steps may have up to 50 meV left. The size correction (after Kumagai and Oba) uses a static permittivity of 8.8 to 10.7 by axis.", "This In has no valence electron left to give once the defect's charge is −1, so at +1 the further holes are on the host's atoms. Only the nearest neighbours are listed, so longer bonds may be left out.", "The remaining notes are on the crystal's structure and ground state.", "The gap in r²SCAN+rVV10 is typically 20 to 30% too narrow, by our tests."], "caution": "Some of these results are doubtful; see the notes after them.", "values": {"host_band_gap_eV": 2.46, "stable_charges": [1, -1], "transition_levels": [{"charges": "+1/-1", "above_valence_band_eV": 0.73, "below_conduction_band_eV": 1.73}]}, "structure": {"cell": {"a": 12.67, "b": 7.368, "c": 12.614, "beta": 109.92}, "sites": [["Li", "4a", 0, 0.1016, 0], ["Li", "4a", 0.2102, 0.3007, 0.6654], ["In", "4a", 0.0222, 0.4035, 0.3127], ["In", "4a", 0.3441, 0.0674, 0.0095], ["Si", "4a", 0.2749, 0.2328, 0.2516], ["Se", "4a", 0.0178, 0.2544, 0.4978], ["Se", "4a", 0.1979, 0.2638, 0.0627], ["Se", "4a", 0.2044, 0.0191, 0.8029], ["Se", "4a", 0.2305, 0.4795, 0.335], ["Se", "4a", 0.3959, 0.2364, 0.6222], ["Se", "4a", 0.4635, 0.2485, 0.3021]], "relaxed_in": "r²SCAN+rVV10", "starting_structure": "a measured one from the Crystallography Open Database"}, "ground_state": {"method": "r²SCAN+rVV10", "program": "our DFT code", "energy_above_hull_meV_per_atom": 0, "magnetic_order": "none"}, "notes_on_the_results": {"notes": ["VASP then ran HSE06 on three of the defect's structures and on the perfect cell, with the atoms held. Those are the states that were stable in r²SCAN or might become so, and the hybrid hasn't tested any other charge. The valence-band top is the perfect cell's highest level, moved by r²SCAN's step from its k-point to the true top, and the gap of 2.5 eV is HSE06's by our DFT code.", "As the Fermi level rises through the gap, the defect's charge goes from +1 to −1. (+1/−1) lies 0.73 eV above the valence-band top and 1.73 eV below the conduction-band bottom. It takes more than one electron at once (negative U), and there the charge 0 lies 0.32 eV higher.", "Counting from the valence-band top, the study from r²SCAN+rVV10's energies, in the same gap, has (+1/0) at 0.56 eV; (0/−1) at 0.65 eV. That study's energy at a charge of 0 isn't plain r²SCAN's, whose self-interaction tends to spread a carrier. The trapped hole's energy is taken from its orbital, as calculated in the same structure without that carrier.", "At a charge of −1, it has 4 Se at 2.50 Å, where Si had 4 Se at 2.26 Å. At a charge of +1, it has 4 Se at 2.44 to 2.72 Å, where Si had 4 Se at 2.26 Å, and lies 0.5 Å off the site, and one Se atom has moved 1.1 Å off its site, and two Se have formed a bond of 2.44 Å.", "With self-interaction taken out, the study in r²SCAN traps a hole 0.65 eV from the valence-band top, at a charge of 0. Methods can differ by half an eV or more on such a carrier, even on one structure.", "HSE06 often makes so wide a gap too narrow, by a few tenths of an eV or, in the widest, by over 2 eV, so levels may lie further from one edge or both than is given, and one just inside the true gap may be missed."]}, "run_times": {"this_property": ["Our DFT code, r²SCAN single point (22 atoms, 24 k-points): 23 s on 4 vCPUs (AMD EPYC).", "Our DFT code, r²SCAN single point (22 atoms, 75 k-points): 15 s on 16 vCPUs (AMD EPYC).", "Our DFT code, r²SCAN single point with band energies (22 atoms, 24 k-points, bands at 54 k-points): 36 s on 16 vCPUs (Intel Xeon).", "Our DFT code, r²SCAN single point with band energies (22 atoms, 24 k-points, bands at 5 k-points): 22 s on 4 vCPUs (AMD EPYC).", "Our DFT code, HSE06 single point (22 atoms, 24 k-points): 2.8 min on 32 vCPUs (Intel Xeon).", "Our DFT code, r²SCAN single point with band energies (22 atoms, 32 k-points, bands at 4 k-points): 57 s on 4 vCPUs (Intel Xeon).", "Our DFT code, r²SCAN DFPT Γ-point phonons, permittivity and Born charges with their ground state (22 atoms, 30 k-points, further k-points of its own for the field's response): 7.0 min on 16 vCPUs (Intel Xeon).", "pydefect, finite-size charge corrections, 18 runs: 2 to 3 s each on 4 vCPUs (Intel Xeon), summing to 37 s.", "Its runs, timed or not, include those on the perfect crystal, and the semilocal search for the defect's structures."]}}